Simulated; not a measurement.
{"material": "AlN with Sc on 25% of the cation sites, as a (0001) film at 0% biaxial strain", "series": ["AlN with n Sc on cation sites, in a cell of 48 formula units, as a film at 0% strain: the number n changes", "AlN with 12 Sc on cation sites, in a cell of 48 formula units, as a film: the strain changes"], "method": "Plane-wave PAW DFT in our DFT code, with static nuclei, in a neutral periodic cell of 48 formula units, Al36Sc12N48. Structures were searched with the learned potential PET-MAD, which also proposed the steps, and relaxed on r²SCAN+rVV10's forces at the k-point (¼, ¼, ¼). Values in r²SCAN, PBEsol and LDA are each relaxed again in that functional, on its own lattice, and HSE06's are single points on the r²SCAN+rVV10 structures. Energies, gaps and charges are taken on four k-points that include Γ, after a search for lower electronic states, which also tries spin in the main method, and in the others if the gap is narrow. A gap is between the last filled and the first empty level there, a defect's included. The smooth cutoff is centred at 570 eV, or 510 eV in HSE06. The film is a bulk cell with no surfaces, whose plane is held at this strain from the same composition's stress-free wurtzite phase (positive is tensile). Its height is free. The cations are in one fixed quasi-random arrangement. VASP 6.6.1 repeated the r²SCAN+rVV10 points at (¼, ¼, ¼) and 600 eV. Coordinations are Hoppe's effective ones, with their weighted bond lengths. The layered structure is the wurtzite's own cell, relaxed with each column's mean buckling held at zero, so it needn't be a minimum. Two cells' levels are lined up by the mean electrostatic potential at their N atoms. There is no vibrational, surface or interface energy.", "known_errors": ["The checks against measurements give mean differences, for r²SCAN+rVV10 unless another method is named. Our marks were set beforehand. A value's is in brackets, and changes between compositions or stresses have to be within 50% of their size, with 80% going the right way.", "The lattice constant a, against AlScN and GaScN films: 0.8% off on 13 values (mark 1%); the changes are 31% off; 9 of 9 go the right way. This met our marks.", "The ratio c/a, against AlScN, AlBN, GaScN and ZnMgO films: 0.9% off on 20 values (mark 1.5%); the changes are 33% off; 12 of 12 go the right way. This met our marks.", "The HSE06 gap, against AlScN, AlBN, AlYN and ZnMgO films: 12% off on 13 values (mark 10%); the changes are 39% off; 7 of 8 go the right way. This missed our marks.", "The dopant's share past which rock salt is lower than wurtzite, against where it first appears in films: 33% off on 4 values (mark 25%). This missed our marks. It's 49% against 35 to 40% in AlScN, 37% against 58% in ZnMgO, and 19% against 30% in AlCrN.", "Other dopants weren't checked, nor the effects of vacancies or strain.", "VASP's r²SCAN+rVV10 differs by 1% on 7 energies (of 339 meV per formula unit on average).", "In undoped crystals, on 33 energies (of 350 meV per formula unit on average), the differences from the RPA are 3% for r²SCAN+rVV10, 5% for r²SCAN, 9% for PBEsol, 6% for LDA and 4% for HSE06.", "A doped cell's stress-free phases are searched twice, the second time harder. So a lower form may remain.", "Another quasi-random arrangement of the dopants changed 36 energies between phases by 5% on average, and 27 meV per formula unit at most."], "energy_over_the_wurtzite_phase_meV_per_formula_unit": {"layered hexagonal (held flat)": {"r²SCAN+rVV10": 282.2, "r²SCAN": 291.5, "PBEsol": 240.2, "LDA": 236.5, "HSE06": 280.0, "r²SCAN+rVV10 in VASP": 279.9, "methods_agree_on_the_sign": "yes"}}, "lowest_of_these": {"r²SCAN+rVV10": "wurtzite", "r²SCAN": "wurtzite", "PBEsol": "wurtzite", "LDA": "wurtzite", "HSE06": "wurtzite", "r²SCAN+rVV10 in VASP": "wurtzite"}, "changes": {"from": "AlN with Sc on 25% of the cation sites, stress-free", "the layered hexagonal (held flat) phase's energy over the wurtzite phase's, in meV per formula unit": {"r²SCAN+rVV10": 170.6, "r²SCAN": 169.2, "PBEsol": 165.4, "LDA": 170.1, "HSE06": 170.3, "methods_agree_on_the_sign": "yes"}, "the wurtzite phase's gap, in eV": {"r²SCAN+rVV10": 0.0, "r²SCAN": 0.0, "PBEsol": 0.0, "LDA": 0.0, "HSE06": 0.0, "methods_agree_on_the_sign": "too close to tell"}, "the wurtzite phase's last filled and first empty levels, in eV": {"HSE06": [0.0, 0.0]}}, "phases": {"wurtzite": {"search": "PET-MAD relaxed 17 starts, of which 17 kept this phase, and r²SCAN+rVV10 refined 1.", "r²SCAN+rVV10": {"a_A": 3.22, "c_A": 4.997, "c_over_a": 1.552, "mean_u": 0.391, "least_and_most_buckling_of_a_column_A": [0.34, 0.62], "volume_per_cation_site_A3": 22.44, "by_element": {"Al": {"coordination": 4.0, "bond_A": 1.902, "bader_charge_e": 2.5}, "Sc": {"coordination": 4.0, "bond_A": 2.072, "bader_charge_e": 1.89}, "N": {"coordination": 3.8, "bond_A": 1.93, "bader_charge_e": -2.34}}, "mean_stress_in_the_plane_GPa": 0.0}, "r²SCAN": {"a_A": 3.223, "c_A": 5.01}, "PBEsol": {"a_A": 3.226, "c_A": 4.989}, "LDA": {"a_A": 3.203, "c_A": 4.94}, "gap_eV": {"r²SCAN+rVV10": 3.93, "r²SCAN": 3.97, "PBEsol": 3.43, "LDA": 3.4, "HSE06": 4.81}}, "layered hexagonal (held flat)": {"r²SCAN+rVV10": {"a_A": 3.22, "c_A": 4.463, "c_over_a": 1.386, "mean_u": 0.5, "least_and_most_buckling_of_a_column_A": [0.0, 0.0], "volume_per_cation_site_A3": 20.04, "by_element": {"Al": {"coordination": 3.5, "bond_A": 1.848, "bader_charge_e": 2.52}, "Sc": {"coordination": 4.4, "bond_A": 2.037, "bader_charge_e": 1.85}, "N": {"coordination": 3.6, "bond_A": 1.884, "bader_charge_e": -2.35}}, "mean_stress_in_the_plane_GPa": -28.1}, "r²SCAN": {"a_A": 3.223, "c_A": 4.48}, "PBEsol": {"a_A": 3.226, "c_A": 4.447}, "LDA": {"a_A": 3.203, "c_A": 4.395}, "gap_eV": {"r²SCAN+rVV10": 2.01, "r²SCAN": 2.04, "PBEsol": 1.58, "LDA": 1.53, "HSE06": 2.8}, "last_filled_and_first_empty_levels'_shifts_from_the_wurtzite_phase_eV": {"HSE06": [1.51, -0.49]}}}, "r²SCAN+rVV10_structure_of_the_wurtzite_phase": {"cell_A": [[9.661, 0.0, 0.0], [0.0, 11.155, 0.0], [0.0, 0.0, 9.995]], "fractional_positions": {"Al": "0.9986 0.0043 0.0007; 0.1606 0.2519 0.0023; 0.9985 0.1634 0.2516; 0.1612 0.4128 0.2486; 0.9933 0.0017 0.5027; 0.1530 0.2537 0.5011; 0.9943 0.1687 0.7521; 0.1571 0.4160 0.7533; 0.9996 0.4995 0.9990; 0.0019 0.6703 0.2542; 0.1563 0.9195 0.2574; 0.9945 0.4988 0.5042; 0.1558 0.7528 0.5058; 0.9906 0.6642 0.7482; 0.1584 0.9197 0.7475; 0.3293 0.1733 0.2619; 0.5040 0.4093 0.2579; 0.5094 0.2481 0.4992; 0.3327 0.4956 0.0072; 0.5028 0.7483 0.9976; 0.5073 0.9210 0.2579; 0.5106 0.7510 0.5056; 0.5049 0.9132 0.7461; 0.8364 0.2483 0.0001; 0.6702 0.1610 0.2578; 0.6748 0.9977 0.5047; 0.8342 0.2497 0.5039; 0.6757 0.1645 0.7471; 0.8376 0.4164 0.7537; 0.6668 0.5017 0.9978; 0.8378 0.7488 0.0000; 0.8380 0.9188 0.2536; 0.6769 0.5018 0.5058; 0.8343 0.7506 0.5026; 0.6771 0.6705 0.7540; 0.8401 0.9150 0.7492", "Sc": "0.1557 0.7509 0.9914; 0.3307 0.0000 0.0056; 0.5032 0.2535 0.0018; 0.3325 0.9952 0.4838; 0.3274 0.1654 0.7355; 0.5049 0.4180 0.7396; 0.3318 0.6720 0.2438; 0.3274 0.4960 0.4857; 0.3326 0.6685 0.7419; 0.6733 0.9954 0.9926; 0.8363 0.4134 0.2435; 0.6693 0.6700 0.2425", "N": "0.9995 0.0028 0.1924; 0.1620 0.2480 0.1947; 0.9956 0.1643 0.4422; 0.1442 0.4111 0.4360; 0.9971 0.0058 0.6921; 0.1457 0.2573 0.6896; 0.9986 0.1686 0.9433; 0.1645 0.4168 0.9462; 0.0131 0.5102 0.1875; 0.1549 0.7609 0.1985; 0.9971 0.6636 0.4461; 0.1452 0.9119 0.4450; 0.9979 0.5006 0.6950; 0.1472 0.7558 0.6987; 0.9835 0.6555 0.9354; 0.1548 0.9270 0.9357; 0.3314 0.0033 0.2261; 0.5019 0.2438 0.2126; 0.3291 0.1843 0.4550; 0.5189 0.4128 0.4508; 0.3326 0.9826 0.6942; 0.5154 0.2403 0.6886; 0.3219 0.1746 0.9443; 0.4998 0.4292 0.9458; 0.3343 0.4834 0.2053; 0.5005 0.7677 0.1853; 0.3327 0.6837 0.4599; 0.5203 0.9106 0.4456; 0.3168 0.4916 0.6901; 0.5188 0.7515 0.6936; 0.3405 0.6592 0.9587; 0.4985 0.9054 0.9337; 0.6703 0.9994 0.2023; 0.8329 0.2349 0.1901; 0.6726 0.1623 0.4481; 0.8337 0.4145 0.4518; 0.6732 0.9981 0.6983; 0.8342 0.2521 0.6941; 0.6797 0.1712 0.9348; 0.8341 0.4145 0.9498; 0.6546 0.4929 0.1863; 0.8485 0.7583 0.1900; 0.6711 0.6648 0.4502; 0.8351 0.9151 0.4451; 0.6856 0.5095 0.6961; 0.8351 0.7531 0.6921; 0.6710 0.6682 0.9495; 0.8508 0.9081 0.9382"}}, "run_times": ["one phase's search with PET-MAD, and its r²SCAN+rVV10 relaxations in our DFT code (96 atoms): 156 s on 4 vCPUs (AMD EPYC).", "one phase's search with PET-MAD, and its r²SCAN+rVV10 relaxations in our DFT code (96 atoms): 131 s on 8 vCPUs (AMD EPYC).", "one phase's r²SCAN+rVV10 relaxations in our DFT code as a clamped film, with starts and steps from PET-MAD (96 atoms): 70 s on 16 vCPUs (AMD EPYC).", "one route's r²SCAN+rVV10 relaxations and elastic bands in our DFT code, with starts and steps from PET-MAD (96 atoms): 373 s on 16 vCPUs (AMD EPYC).", "r²SCAN+rVV10 single points in our DFT code, with a search for lower electronic states and Bader charges (96 atoms): 266 s on 16 vCPUs (AMD EPYC).", "the phases, bands and saddle relaxed again in r²SCAN, in our DFT code, with steps from PET-MAD (96 atoms): 434 s on 8 vCPUs (AMD EPYC).", "r²SCAN single points in our DFT code, with a search for lower electronic states (96 atoms): 93 s on 16 vCPUs (AMD EPYC).", "the phases, bands and saddle relaxed again in PBEsol, in our DFT code, with steps from PET-MAD (96 atoms): 236 s on 8 vCPUs (AMD EPYC).", "PBEsol single points in our DFT code, with a search for lower electronic states (96 atoms): 30 s on 16 vCPUs (AMD EPYC).", "the phases, bands and saddle relaxed again in LDA, in our DFT code, with steps from PET-MAD (96 atoms): 394 s on 8 vCPUs (AMD EPYC).", "LDA single points in our DFT code, with a search for lower electronic states (96 atoms): 29 s on 16 vCPUs (AMD EPYC).", "HSE06 single points in our DFT code, with a search for lower electronic states (96 atoms): 30 s on one H200."]}